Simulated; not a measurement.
{"subject": "Diffusion of one Y adatom on θ-TaN(0001), with a full layer of NH in the places of the next N", "series": ["Adatoms on θ-TaN(0001), with a full layer of NH in the places of the next N, in which the adatom changes"], "substrate": "The cell has Ta₄₈H₁₂N₄₈ and one adatom, in 10.15 × 10.15 Å at 120°, and is 26.4 Å high. The slab was cut from the bulk crystal, with 7 atomic layers, and Ta outermost on both sides before its top was covered. The lowest 3 are held at the bulk's places. Its lattice constants are r²SCAN+rVV10's. θ-TaN has the structure of WC, and isn't the usual hexagonal phase, ε. Barrier films are mostly cubic or amorphous. The full, ordered layer is an idealised ending. The clean slab was relaxed in each semilocal method, also from one random shake, which found nothing lower by over 0.02 eV.", "method": {"rev-vdW-DF2": "Plane-wave PAW in the DFT code, with a cutoff of 510 eV (the middle of a smooth one), 3 × 3 k-points centred on Γ, Gaussian smearing of 0.15 eV extrapolated to zero, and a dipole correction. Spin is collinear, with a free moment. Each site and saddle is converged to 0.03 eV/Å on DFT's own forces, and each saddle's DFT curvature along its path is negative or nearly zero, unless a doubt says otherwise. Forces had an SCF tolerance of 1e-6 eV an atom, which is looser than the default. Each energy had the default, and the program's search for lower electronic states. In a magnetic slab that search keeps the order of the slab's moments.", "r²SCAN+rVV10": "Converged in the same way in the same cell, with a cutoff of 510 eV. Its points began at rev-vdW-DF2's, and it had no search of its own for other sites or paths.", "RPBE": "Converged in the same way in the same cell, with a cutoff of 510 eV. Its points began at rev-vdW-DF2's, and it had no search of its own for other sites or paths.", "search": "The learned potential PET-MAD-S v1.6.0 and then PET-OMat-S v1.0.0, corrected to this case's 49 rev-vdW-DF2 points, proposed the structures. From 6 unlike places it found 5 sites and traced 19 paths between sites. Exchange with the surface's atoms isn't covered. Every energy here is DFT's, but which sites a saddle joins, and the stability of each point in other directions, rest on that corrected potential. Two uncorrected potentials also relaxed starts on and between the surface's caps, and gave no new low site.", "left_out": "The energies have no zero-point or thermal part, and no spin–orbit coupling. The cell is neutral, and the surface has no defects but those named."}, "known_errors": ["Against 87 measured barriers on flat faces, mostly of metals, r²SCAN+rVV10's median error is 26% (0.08 eV), more often too high than too low, which misses our mark of 20%. Between cases that share an adatom or a substrate and differ by over 0.1 eV, it has the right order in 169 of 186 pairs, with a mean error of 47% of the mean difference. The measurements have errors too, and those of different laboratories sometimes differ severalfold. Only 9 of them aren't on metals (Ge(001), Si(001), TiO2(110), graphene), and there the median error is 31% (0.09 eV), or 26% in PBEsol.", "Against 26 measured adsorption energies of metal atoms, nearly all on metals, r²SCAN+rVV10's median error is 26% (0.53 eV; always guessing the measured median gives 15%), and it binds too strongly in 21. That misses our mark of 10%.", "A harder search from other starts, begun on another potential, was made for 19 random cases of this sort (4 slower ones, on the less symmetric faces above all, had not ended, and may do worse). It changed 1 of 18 barriers by over 0.03 eV (+0.12 eV), and 3 more had a value in only one of the searches. Rearranged structures are only met by chance, and it met one over 0.1 eV below the usual search's lowest in 4 of those cases. In one its lowest site was 0.1 eV (3%) lower.", "Thicker or wider slabs of this sort weren't tried with an adatom."], "meanings": "An adsorption energy is from the clean slab and the free atom, and is negative where the atom binds. A barrier for hopping is the highest saddle on the lowest route that was found from the adatom's lowest site to a copy of it, less that site's energy. A structure counts as rearranged, and not as a site, if an atom of the slab has left its place, or if the adatom lies over 2 Å below where it would touch the slab from above (by covalent radii). Hydrogen isn't counted in that height, and at a site the hydrogens may have turned, and one may have left its atom, by up to 4.2 Å.", "doubts": ["Some of these results are doubtful; see the notes after them."], "energies_eV": {"barrier for hopping, in the easiest direction": {"rev-vdW-DF2": 1.393, "r²SCAN+rVV10": 1.626, "RPBE": 1.654}, "adsorption energy": {"rev-vdW-DF2": -5.548, "r²SCAN+rVV10": -5.841, "RPBE": -4.903}}, "agreement_between_methods": ["The barrier for hopping spans 0.261 eV among these 3 methods, or 17% of their mean size.", "The adsorption energy spans 0.938 eV among these 3 methods, or 17% of their mean size.", "They agree on the sign of each energy that more than one of them gives."], "rates_per_second": {"about": "At 25, 100, 250 and 400 °C, for crossing one copy of that saddle from the site that its barrier counts from, by transition-state theory with no tunnelling or recrossing. The prefactors haven't been checked against measurements, and an error of 0.1 eV in a barrier changes a rate 49-fold at 25 °C and 5.6-fold at 400 °C.", "hopping, in the easiest direction": {"prefactor": "6.2e12, 7.8e12, 1.1e13, 1.4e13 (assumed to be kT/h, so these rates may be tenfold off or more)", "rev-vdW-DF2": "1.8e-11, 1.2e-6, 4.1e-1, 5.2e2", "r²SCAN+rVV10": "2.0e-15, 8.5e-10, 2.4e-3, 9.4e0", "RPBE": "6.8e-16, 3.6e-10, 1.3e-3, 5.8e0", "fastest_over_slowest": "2.6e4, 3.4e3, 3.3e2, 90"}}, "routes_in_rev-vdW-DF2": {"barrier for hopping, in the easiest direction": "Routes of this height span the whole plane. On the corrected potential one of them has 5 moves, of 1.4, 0.0, 1.4, 0.2 and 0.2 Å, and advances by (-2.5, 1.5) Å. A move of under 0.3 Å is the surface's own rearrangement, such as a dimer's flip. At its highest saddle it is mostly the surface's atoms that move."}, "sites_and_saddles_in_rev-vdW-DF2": {"lowest site": {"nearest_neighbours_A": "1 H at 2.09, 1 N at 2.12, 2 N at 2.28, 1 H at 2.56, 1 H at 2.57, 2 Ta at 3.17, 1 Ta at 3.34", "height_over_the_clean_slab's_outermost_atom_A": 0.49, "most_displaced_atom_of_the_slab": "H, by 2.82 Å, with its neighbours 1 Y at 2.09 Å", "adatom's_Bader_charge_e": 1.92, "adatom's_Hirshfeld_moment_muB": 0.0, "change_in_the_work_function_eV": 1.15, "atoms_around_the_adatom_A": "Y 0.00 0.00 0.00; H 0.26 -0.03 2.07; N 1.50 0.00 -1.50; N -1.07 -1.47 -1.39; N -1.07 1.47 -1.39; H -1.42 -2.05 -0.61; H -1.42 2.05 -0.61; Ta 0.62 -1.46 -2.74; Ta 0.62 1.47 -2.74; Ta -1.94 0.00 -2.72; H 1.51 -2.99 -0.48; H 1.51 3.00 -0.48; N 1.47 -2.95 -1.50; N 1.47 2.95 -1.50; H -3.70 0.00 -0.46; N -3.64 0.00 -1.48; Ta 3.13 0.00 -2.74"}, "saddle of the hop": {"energy_over_the_lowest_site_eV": 1.393, "nearest_neighbours_A": "1 H at 2.07, 1 N at 2.15, 2 N at 2.22, 2 H at 2.58, 2 Ta at 3.14, 1 Ta at 3.25", "height_over_the_clean_slab's_outermost_atom_A": 0.44, "most_displaced_atom_of_the_slab": "H, by 0.77 Å", "adatom's_Bader_charge_e": 1.68, "adatom's_Hirshfeld_moment_muB": 0.0, "change_in_the_work_function_eV": -0.47, "adatom's_rough_share_of_the_motion_along_the_path": 0.07, "atoms_around_the_adatom_A": "Y 0.00 0.00 0.00; H 2.07 0.00 0.13; N 1.63 0.00 -1.41; N -0.98 1.47 -1.33; N -0.98 -1.47 -1.33; H -1.35 2.12 -0.61; H -1.35 -2.12 -0.61; Ta 0.72 1.47 -2.68; Ta 0.72 -1.47 -2.68; Ta -1.85 0.00 -2.67; H 1.60 2.96 -0.43; H 1.60 -2.97 -0.43; N 1.57 2.95 -1.45; N 1.57 -2.96 -1.45; H -3.63 0.00 -0.42; N -3.55 0.00 -1.44"}}, "clean_surface": {"work_function_eV": {"rev-vdW-DF2": 3.18, "r²SCAN+rVV10": 2.89, "RPBE": 2.87}, "top_layer's_d_band_centre_from_the_Fermi_level_eV": {"rev-vdW-DF2": {"Ta": 2.07}}, "largest_Hirshfeld_moment_of_an_atom_muB": {"rev-vdW-DF2": 0.0, "r²SCAN+rVV10": 0.32, "RPBE": 0.0}}, "free_atom": {"moment_muB": {"rev-vdW-DF2": 1.0, "r²SCAN+rVV10": 1.0, "RPBE": 1.0}}, "notes_on_the_results": {"doubts": ["At the lowest site one N–H bond has gone from 1.02 to 3.78 Å, with that H 2.09 Å from the adatom. So the adsorption energy includes a partial or whole reaction with the surface, and a hop may break and remake such bonds. Routes on which the atom carries that H away weren't counted, and may be far easier.", "For the clean slab, the program warned in r²SCAN+rVV10 that a lower magnetic order may exist.", "For the saddle of the hop, the program warned in r²SCAN+rVV10 that it couldn't confirm the electronic state as the lowest.", "The clean slab is magnetic in r²SCAN+rVV10 (up to 0.32 μB on an atom), but not in rev-vdW-DF2 and RPBE. That magnetism may be an error of the functional, which its values then carry."]}, "run_times": ["r²SCAN+rVV10 relaxation of a clean slab (108 atoms): 7,607 s on 16 vCPUs (AMD EPYC).", "rev-vdW-DF2 relaxation of a clean slab, 2 runs (108 atoms): 105 to 492 s each on 16 vCPUs (AMD EPYC).", "search for sites and paths on the learned potential PET-MAD-S v1.6.0 (109 atoms): 605 s on 8 vCPUs (AMD EPYC).", "rev-vdW-DF2 single points that steer the search in the DFT code, 16 runs (109 atoms): 15 to 35 s each on one H100.", "search for sites and paths on the learned potential PET-OMat-S v1.0.0, corrected to the DFT points so far, 2 runs (109 atoms): 2,183 to 2,556 s each on 8 vCPUs (AMD EPYC, Intel Xeon).", "search for sites and paths on the learned potential PET-OMat-S v1.0.0, corrected to the DFT points so far, 2 runs (109 atoms): 646 to 941 s each on 16 vCPUs (AMD EPYC).", "rev-vdW-DF2 points that settle a minimum, and its search for lower states, in the DFT code, 2 runs (109 atoms): 63 to 148 s each on one H100.", "rev-vdW-DF2 points that settle a saddle, and its search for lower states, in the DFT code (109 atoms): 97 s on one H100.", "search for sites between the caps, on the learned potential PET-MAD-S v1.6.0 (109 atoms): 91 s on 16 vCPUs (AMD EPYC).", "search for sites between the caps, on the learned potential PET-OMat-S v1.0.0 (109 atoms): 63 s on 16 vCPUs (AMD EPYC).", "rev-vdW-DF2 single point of a clean slab, with the search for lower states, in the DFT code (108 atoms): 520 s on 16 vCPUs (AMD EPYC).", "rev-vdW-DF2 states of a free atom in the DFT code (1 atoms): 54 s on 8 vCPUs (AMD EPYC 9755).", "r²SCAN+rVV10 single point of a clean slab, with the search for lower states, in the DFT code (108 atoms): 3,255 s on 16 vCPUs (AMD EPYC).", "r²SCAN+rVV10 states of a free atom in the DFT code (1 atoms): 197 s on 8 vCPUs (Intel Xeon).", "r²SCAN+rVV10 points that settle a minimum, and its search for lower states, in the DFT code (109 atoms): 167 s on one H100.", "r²SCAN+rVV10 points that settle a saddle, and its search for lower states, in the DFT code (109 atoms): 222 s on one H100.", "RPBE relaxation of a clean slab, 2 runs (108 atoms): 105 to 1,161 s each on 16 vCPUs (AMD EPYC).", "RPBE single point of a clean slab, with the search for lower states, in the DFT code (108 atoms): 1,010 s on 16 vCPUs (AMD EPYC).", "RPBE states of a free atom in the DFT code (1 atoms): 54 s on 8 vCPUs (Intel Xeon).", "RPBE points that settle a minimum, and its search for lower states, in the DFT code (109 atoms): 60 s on one H100.", "RPBE points that settle a saddle, and its search for lower states, in the DFT code (109 atoms): 72 s on one H100."]}